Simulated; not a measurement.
{"formula": "SrCa2PuO6", "space_group": "R3", "property": "relaxed structure and formation energy", "method": {"name": "r²SCAN", "program": "dft", "known_error": "On compounds of Pa to Cm in our tests, with or without rVV10, it missed over 50 measured formation enthalpies by 0.07 to 0.08 eV per atom and 147 volumes by 2.2% on average."}, "notes": ["A learned potential took the relaxation's first steps, and DFT finished it. No distortion of lower symmetry was looked for, except any that an order of spins or orbitals brings, so the crystal may be unstable against one.", "The values with spin–orbit coupling rest on a further run, with no atom moved and the spins started along c. All the others leave it out. With Pa to Cm we haven't tested the coupling's effect on the formation energy against measurement, and it can differ much between functionals and between programs.", "The hull is built from a list of measured and predicted phases of these elements, in the same method. Most of those were relaxed by a learned potential and then loosely by DFT, which in a few left the potential's cell as it was.", "In our tests the cohesive energies of Th to Cm missed by up to 1 eV per atom.", "The density takes Pu's mass number as 244.", "A label such as Ca1 counts that element's sites, in the structure's order.", "The formation energy is relative to fcc Sr (ferromagnetic in r²SCAN, unlike the real metal; the moments lower that metal by about 8 meV per Sr atom), fcc Ca, distorted δ-Pu (not its usual form, antiferromagnetic in r²SCAN, unlike the real metal) and O₂ molecules.", "Our list of phases has no other structure of this formula, so none was compared.", "A partly filled 5f shell has several states in r²SCAN, and a calculation can end in one that is up to 0.1 eV per atom above the lowest, with another gap and another ranking of the magnetic orders.", "The moments on plutonium are the spins alone, without the orbital moment, which opposes the spin and is usually as large or larger. The real moments on plutonium, and their order, may be quite different, or they may vanish.", "Plutonium has no stable isotope, so this crystal is radioactive.", "With spin–orbit coupling a gap in r²SCAN is usually too narrow, so it needn't be nearer the real one than the gap without.", "r²SCAN can choose the wrong magnetic order, or give one to a crystal that really has none."], "caution": "Some of these results are doubtful; see the notes after them.", "values": {"formation_energy_eV_per_atom": -3.065, "energy_above_hull_meV_per_atom": 68, "cohesive_energy_eV_per_atom": 5.69, "band_gap_eV": 0.95, "gap_is_direct": false, "least_direct_gap_eV": 0.97, "density_g_per_cm3": 5.51, "volume_Å3_per_atom": 15.31, "magnetic_order": "ferromagnetic", "kind_of_order_is_decided_in_this_method": false, "net_moment_μB_per_formula_unit": 2.0, "formation_energy_with_spin_orbit_eV_per_atom": -3.116, "band_gap_with_spin_orbit_eV": 0.82, "dimensions_of_bonding": 3, "is_polar": true, "nearest_neighbours_Å": {"Pu–O": 2.06, "Ca–O": 2.29, "Sr–O": 2.42}, "neighbours": {"Sr": "6 O (3 at 2.42 and 3 at 2.60 Å) [SrO₆ octahedron, angles 79 to 104°]", "Ca1": "6 O (3 at 2.29 and 3 at 2.45 Å) [CaO₆ octahedron, angles 73 to 108°]", "Ca2": "6 O (3 at 2.33 and 3 at 2.49 Å) [CaO₆ octahedron, angles 67 to 108°]", "Pu": "6 O (3 at 2.06 and 3 at 2.09 Å) [PuO₆ octahedron, angles 84 to 98°]", "O1": "1 Pu at 2.09 Å, 2 Ca at 2.33 and 2.45 Å and 1 Sr at 2.60 Å", "O2": "1 Pu at 2.06 Å, 2 Ca at 2.29 and 2.49 Å and 1 Sr at 2.42 Å"}, "shortest_distances_of_other_pairs_Å": {"Ca–Pu": 3.24, "Sr–Ca": 3.3}, "lowest_mixture_of_other_formulas": [{"formula": "Ca3PuO6", "space_group": "R-3", "share_of_atoms": 0.5, "formation_energy_eV_per_atom": -3.146, "structure_is_by_analogy": true}, {"formula": "Sr2CaPuO6", "space_group": "P2_1/c", "share_of_atoms": 0.5, "formation_energy_eV_per_atom": -3.119, "structure_is_by_analogy": true}], "energy_above_that_mixture_meV_per_atom": 68}, "structure": {"cell": {"a": 5.883, "c": 15.319}, "sites": [["Sr", "3a", 0, 0, 0], ["Ca", "3a", 0, 0, 0.2153], ["Ca", "3a", 0, 0, 0.7269], ["Pu", "3a", 0, 0, 0.5156], ["O", "9b", 0.0415, 0.3427, 0.115], ["O", "9b", 0.0669, 0.674, 0.2683]], "relaxed_in": "r²SCAN", "before_relaxation": {"source": "a calculated one from the Alexandria database", "space_group": "R3", "cell": {"a": 5.922, "c": 15.512}, "sites": [["Sr", "3a", 0, 0, 0], ["Ca", "3a", 0, 0, 0.2149], ["Ca", "3a", 0, 0, 0.7269], ["Pu", "3a", 0, 0, 0.5159], ["O", "9b", 0.0423, 0.344, 0.115], ["O", "9b", 0.0664, 0.6734, 0.2679]]}}, "notes_on_the_results": {"notes": ["The lowest orders that were compared lie within 1 meV per magnetic atom of each other, so in this method the crystal would order only below about 10 K, if at all, unless other pairs of spins couple more strongly.", "Through its 6 O, Sr shares a face with 1 Ca, edges with 3 Ca, and corners with 3 Ca and 6 Pu. Through its 6 O, Ca1 shares a face with 1 Sr, edges with 3 Pu, and corners with 3 Sr and 6 Ca (Ca–O–Ca 120 to 131°). Through its 6 O, Ca2 shares a face with 1 Pu, edges with 3 Sr, and corners with 6 Ca (Ca–O–Ca 120 to 131°) and 3 Pu. Through its 6 O, Pu shares a face with 1 Ca, edges with 3 Ca, and corners with 6 Sr and 3 Ca.", "The magnetic order is undecided, since the lowest states are too close to rank with confidence.", "A distortion to a lower symmetry strains the crystal by up to 0.3% and shifts atoms by up to 0.02 Å, which is averaged out in the structure that is given.", "The band gap is indirect, from the zone-boundary point k = (0.5, 0, 0.5) to a point near k = (0.22, −0.07, 1.02). Both edges of the gap belong to the majority spin. The least direct gap within one spin lies at a point near k = (0.48, −0.11, 0.59). r²SCAN puts the filled 5f levels of plutonium too high and the empty ones too low, so the real gap may be much wider than r²SCAN's, as it was by 1.5 to 2 eV in our tests of three dioxides. Here k is in the reciprocal axes of the conventional cell."]}, "run_times": {"relaxation_and_ground_state": ["The learned potential PET-OMat, first guess at the structure, which DFT may not use (10 atoms): 13 s on 4 vCPUs (AMD EPYC).", "r²SCAN single point, 4 runs (10 atoms): from 23 s (6×6×6 k-mesh, light settings) to 55 s (6×6×6 k-mesh, spin-polarised, light settings) on 4 vCPUs (Intel Xeon), summing to 2.9 min.", "r²SCAN single point, 27 runs (spin-polarised): from 20 s (10 atoms, 5×5×5 k-mesh, light settings) to 8.5 min (20 atoms, 108 k-points, light settings) on 16 vCPUs (Intel Xeon), summing to 39 min.", "r²SCAN relaxation, 3 runs (spin-polarised): from 2.3 min (10 atoms, 320 k-points, 7 steps) to 6.9 min (10 atoms, 5×5×5 k-mesh, 14 steps) on 16 vCPUs (Intel Xeon), summing to 16 min.", "r²SCAN single point with band energies, 3 runs (10 atoms, spin-polarised): from 24 s (100 k-points, bands at 21 k-points) to 3.0 min (294 k-points, bands at 424 k-points) on 16 vCPUs (Intel Xeon), summing to 4.9 min.", "r²SCAN+SOC single point with band energies, 2 runs (10 atoms, 100 k-points): 3.5 min (bands at 21 k-points) and 8.4 min (with a search for the band edges over many further k-points) on 16 vCPUs (Intel Xeon).", "Together these used 19 vCPU-hours."]}}